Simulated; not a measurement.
{"formula": "NiSe2", "space_group": "Pa-3", "property": "sound speeds, the Debye temperature, and rough estimates of the thermal conductivity", "method": {"name": "Christoffel's equation for sound, starting from the crystal as relaxed in vdW-DF2", "program": "VASP 6.6.1", "run_in": "vdW-DF2", "by_quantity": ["Debye temperature, longitudinal speed of sound, transverse speed of sound: vdW-DF2, from the elastic constants"], "in_general": "The elastic constants, from strained cells in the ground state's own method, give the speeds and the Debye temperature. Cahill's model gives the conductivity of a glass, and Slack's formula a rough one for the crystal, with no scattering calculated and the anharmonicity guessed from Poisson's ratio. In our test on 51 measured crystals, with r²SCAN's elastic constants, Slack's was typically off by a factor of 2.6, either way. The ground state's own program gives the stresses. Our own scripts fit the elastic constants to them, and apply the published formulas.", "caveats": ["The ground state's runs didn't search the filling of the open d or f shell, so a state of lower energy, perhaps with a gap, may have been missed."]}, "structure": {"cell": {"a": 6.254}, "sites": [["Ni", "4a", 0, 0, 0], ["Se", "8c", 0.384, 0.384, 0.384]], "relaxed_in": "vdW-DF2", "starting_structure": "a measured one from the Crystallography Open Database"}, "values": {"longitudinal_sound_speed_of_a_polycrystal_in_km/s": 3.97, "shear_sound_speed_of_a_polycrystal_in_km/s": 2.16, "Debye_mean_of_the_sound_speeds_in_km/s": 2.41, "highest_sound_speed_in_any_direction_in_km/s": 4.09, "lowest_sound_speed_in_any_direction_in_km/s": 1.94, "acoustic_impedance_of_a_polycrystal_in_MRayl": 23.3, "Debye_temperature_from_the_elastic_constants_in_K": 262, "least_lattice_thermal_conductivity_at_300_K_by_Cahill's_model_in_W/(m_K)": 0.59, "lattice_thermal_conductivity_at_300_K_by_Slack's_formula_in_W/(m_K)": null}, "notes_on_the_results": {"notes": ["Sound, from the elastic constants by VASP's vdW-DF2: in a polycrystal 3.97 km/s lengthwise and 2.16 in shear, from a bulk modulus of 55.9 GPa, a shear modulus of 27.6 GPa and a density of 5.88 g/cm³. Its acoustic impedance is 23.3 MRayl.", "The three waves' speeds in km/s are 3.81, 2.33 and 2.33 along a. Over all directions they range from 1.94 to 4.09.", "Debye temperature: 262 K, from a mean speed of 2.41 km/s, which is over the single crystal's directions and weights the slowest waves most.", "Cahill's model gives 0.59 W/(m K) at 300 K for the conductivity that its lattice would have as a glass, which is roughly the least that it could have.", "In vdW-DF2 it is a metal, whose electrons carry and scatter heat, so Slack's estimate is left out."]}, "run_times": {"this_calculation": ["The learned potential PET-OMat, finite-difference Hessian to precondition DFT's relaxation, 7 runs (12 atoms): 9 to 10 s each on 4 vCPUs (AMD EPYC), summing to 68 s.", "VASP, vdW-DF2 relaxation in a fixed cell for the elastic constants, 7 runs (12 atoms, 900 k-points, spin-polarised): from 27 min (3 steps) to 2.1 h (4 steps) on 16 vCPUs, summing to 8.4 h.", "Together these used 135 vCPU-hours."]}}